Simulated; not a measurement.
{"material": "amorphous Ti₀.₇Hf₀.₃O₂ on InP", "family": "amorphous insulators on silicon, germanium and other cubic channels", "design": {"channel": "InP", "host": "Ti", "guest": "Hf", "share": 0.3, "nitrogen": 0}, "what": "one periodic stack of amorphous Ti₀.₇Hf₀.₃O₂ and InP(001), with two interfaces", "formula": "Hf14In48Ti33O106P40", "method": "A stack is periodic, with two abrupt interfaces on InP(001), and has no native oxide, interlayer, hydrogen or fixed charge. Both of the channel's faces end in In. The insulator has just enough extra anions to take the electrons of the faces' cut bonds. The insulator was melted and quenched between the faces by the learned potential PET-MAD, with every mass set to 25 u, under restraints that keep the channel whole, its back bonds free of anions, the anions apart and the film unpolarised. Then r²SCAN relaxed it for up to about eight steps at one k-point, with the channel's inner planes held, and lined up the two sides by the potentials at their atoms. The insulator's edges are medians over 6 cells of the glass alone, which PET-MAD quenched and r²SCAN relaxed. They are from PBE0 with 1/ε∞ of exact exchange, in one snapshot of PET-MAD's zero-point and 300 K vibrations. The channel's edges are HSE06's at r²SCAN's lattice, with the valence edge raised as spin–orbit coupling raises r²SCAN's. The code is our DFT code, but for the channel's lattice and spin–orbit shift and the glass's ε∞, which are VASP's.", "check_against_measurements": {"summary": "This method failed its check, against internal photoemission from one group on 12 channels and photoemission from seven groups on silicon. Between channels, a change in the insulator's conduction edge over the channel's valence edge was 0.68 eV off (root mean square), where 0.5 was allowed and predicting no change gives 0.70. A change of insulator was 0.69 eV off for electrons, against 0.64, and 0.87 for holes, against 0.92. Without silica, both were about twice as far off as predicting no change. Against internal photoemission, the conduction edges of insulators other than silica lay 0.5 eV too low on silicon, on average, and 0.5 eV too high on germanium. Barriers for holes were 0.7 eV too high on average, and Al₂O₃'s and HfO₂'s on silicon 0.9 to 2.3 eV too high. Nine of the alloy channels weren't compared, SiGe among them. The channel's gap, which the barrier for electrons subtracts, is unchecked, as are the density, the permittivity and the bonds.", "properties": {}}, "caveats": ["The potential feels no long-range field, and it sets where the ions near the interface end up, and so the interface's dipole. Melting eight pairs again in r²SCAN moved their mean barriers by up to 0.7 eV, and the standard errors leave that out.", "A stack has a gap if r²SCAN gives it over 0.3 eV at its one k-point. The others are averaged in, and the mean is unsound if they are the majority.", "By our own rule, a cell is partly crystallised if its cations' strongest Bragg peak is over half a perfect crystal's. Glassy ones have 0.15 to 0.4 of it, and some lie between.", "The hybrid's gaps of these glasses can miss those of real films by about 2 eV either way. Silica's is 9.9 eV against a measured 8.9 (Afanas'ev and Stesmans, 2000)."], "this_stack": {"electron_barrier_ev": 1.768, "hole_barrier_ev": 1.818, "r2scan_gap_at_one_k_point_ev": 1.883}, "mean_of_all_stacks": {"electron_barrier_ev": 1.465, "hole_barrier_ev": 2.123, "percent_with_a_gap": 100.0}, "partly_crystallised": false, "strongest_bragg_peak_of_the_cations": 0.195, "mean_atom_of_the_channel_faces": {"bonds_to_insulator_anions": 2.438, "bonds_to_insulator_cations": 0.375, "bonds_along_the_face": 0.0, "share_with_under_four_bonds": 0.0}, "largest_force_left_ev_angstrom": 0.087, "quench_ps": 14.1, "structure_from_learned_potential": {"lattice_angstrom": [[11.81, 0.0, 0.0], [0.0, 11.81, 0.0], [0.0, 0.0, 32.395]], "sites_fractional": [["In", 0.0239, 0.0174, 0.4491], ["In", 0.2616, 0.2451, 0.4434], ["In", 0.0045, 0.5106, 0.4617], ["In", 0.2609, 0.7512, 0.4577], ["In", 0.4807, 0.0006, 0.4514], ["In", 0.7721, 0.2685, 0.4604], ["In", 0.4816, 0.4831, 0.4633], ["In", 0.7208, 0.76, 0.4653], ["P", 0.1236, 0.3843, 0.4109], ["P", 0.3816, 0.1234, 0.3985], ["P", 0.1315, 0.8701, 0.41], ["P", 0.3827, 0.6212, 0.412], ["P", 0.6309, 0.3817, 0.4158], ["P", 0.8743, 0.1286, 0.4115], ["P", 0.623, 0.881, 0.4108], ["P", 0.8623, 0.6293, 0.4186], ["In", 0.0023, 0.2547, 0.3653], ["In", 0.2461, 0.9949, 0.3616], ["In", 0.9934, 0.7449, 0.3679], ["In", 0.2523, 0.5038, 0.3652], ["In", 0.513, 0.2615, 0.3639], ["In", 0.751, 0.0017, 0.365], ["In", 0.5021, 0.7494, 0.3654], ["In", 0.7523, 0.5049, 0.3673], ["P", 0.125, 0.125, 0.319], ["P", 0.375, 0.375, 0.319], ["P", 0.125, 0.625, 0.319], ["P", 0.375, 0.875, 0.319], ["P", 0.625, 0.125, 0.319], ["P", 0.875, 0.375, 0.319], ["P", 0.625, 0.625, 0.319], ["P", 0.875, 0.875, 0.319], ["In", 0.0, 0.0, 0.2734], ["In", 0.25, 0.25, 0.2734], ["In", 0.0, 0.5, 0.2734], ["In", 0.25, 0.75, 0.2734], ["In", 0.5, 0.0, 0.2734], ["In", 0.75, 0.25, 0.2734], ["In", 0.5, 0.5, 0.2734], ["In", 0.75, 0.75, 0.2734], ["P", 0.125, 0.375, 0.2278], ["P", 0.375, 0.125, 0.2278], ["P", 0.125, 0.875, 0.2278], ["P", 0.375, 0.625, 0.2278], ["P", 0.625, 0.375, 0.2278], ["P", 0.875, 0.125, 0.2278], ["P", 0.625, 0.875, 0.2278], ["P", 0.875, 0.625, 0.2278], ["In", 0.0, 0.25, 0.1823], ["In", 0.25, 0.0, 0.1823], ["In", 0.0, 0.75, 0.1823], ["In", 0.25, 0.5, 0.1823], ["In", 0.5, 0.25, 0.1823], ["In", 0.75, 0.0, 0.1823], ["In", 0.5, 0.75, 0.1823], ["In", 0.75, 0.5, 0.1823], ["P", 0.125, 0.125, 0.1367], ["P", 0.375, 0.375, 0.1367], ["P", 0.125, 0.625, 0.1367], ["P", 0.375, 0.875, 0.1367], ["P", 0.625, 0.125, 0.1367], ["P", 0.875, 0.375, 0.1367], ["P", 0.625, 0.625, 0.1367], ["P", 0.875, 0.875, 0.1367], ["In", 0.0007, 0.0017, 0.0913], ["In", 0.2516, 0.2479, 0.0898], ["In", 0.9964, 0.5037, 0.0911], ["In", 0.2444, 0.7537, 0.0919], ["In", 0.4965, 0.0076, 0.0915], ["In", 0.7512, 0.2459, 0.091], ["In", 0.5099, 0.4936, 0.0911], ["In", 0.7522, 0.7464, 0.09], ["P", 0.1234, 0.3792, 0.0478], ["P", 0.374, 0.1227, 0.0422], ["P", 0.1228, 0.8783, 0.0449], ["P", 0.3791, 0.6261, 0.0505], ["P", 0.6377, 0.3726, 0.0427], ["P", 0.877, 0.1241, 0.0449], ["P", 0.6338, 0.8888, 0.0486], ["P", 0.8727, 0.6187, 0.0414], ["In", 0.0032, 0.2542, 0.0019], ["In", 0.2443, 0.9961, 0.9957], ["In", 0.9979, 0.7541, 0.9998], ["In", 0.2511, 0.5089, 0.0064], ["In", 0.4915, 0.2672, 0.0011], ["In", 0.7747, 0.9819, 0.9983], ["In", 0.4792, 0.7797, 0.0141], ["In", 0.7799, 0.4708, 0.9917], ["Ti", 0.1489, 0.629, 0.9287], ["Hf", 0.1757, 0.0569, 0.8027], ["O", 0.1387, 0.1416, 0.4733], ["O", 0.6543, 0.5476, 0.9577], ["O", 0.4201, 0.4157, 0.8023], ["O", 0.2702, 0.5482, 0.8472], ["O", 0.1214, 0.4739, 0.6912], ["Ti", 0.8907, 0.8096, 0.9126], ["O", 0.0874, 0.3489, 0.5983], ["O", 0.1288, 0.639, 0.4769], ["O", 0.0176, 0.6403, 0.6389], ["O", 0.5804, 0.8386, 0.8852], ["Ti", 0.244, 0.36, 0.5888], ["O", 0.7469, 0.2486, 0.8897], ["O", 0.3103, 0.1732, 0.928], ["Ti", 0.217, 0.8972, 0.8862], ["Hf", 0.9036, 0.9482, 0.8296], ["O", 0.5067, 0.5267, 0.525], ["O", 0.2628, 0.5148, 0.9373], ["Ti", 0.3762, 0.7666, 0.6186], ["Ti", 0.3989, 0.9695, 0.5324], ["Hf", 0.2556, 0.3853, 0.8321], ["O", 0.9999, 0.0836, 0.8152], ["O", 0.0368, 0.4927, 0.5269], ["O", 0.4343, 0.3445, 0.5682], ["Ti", 0.3856, 0.241, 0.5245], ["Hf", 0.0946, 0.7839, 0.6227], ["O", 0.7684, 0.6897, 0.9058], ["O", 0.5488, 0.3755, 0.63], ["O", 0.5167, 0.1356, 0.8535], ["O", 0.1494, 0.7027, 0.5688], ["Hf", 0.1422, 0.1366, 0.9177], ["Ti", 0.9711, 0.3493, 0.5414], ["Ti", 0.4843, 0.233, 0.6149], ["O", 0.2341, 0.2502, 0.5382], ["O", 0.9125, 0.3467, 0.4866], ["O", 0.2573, 0.8753, 0.6196], ["O", 0.4574, 0.2356, 0.7517], ["Ti", 0.5727, 0.4191, 0.7958], ["O", 0.85, 0.3454, 0.57], ["Ti", 0.2618, 0.5349, 0.6724], ["O", 0.8378, 0.8189, 0.505], ["O", 0.0219, 0.9946, 0.5135], ["O", 0.0731, 0.3858, 0.846], ["O", 0.1036, 0.6673, 0.7656], ["Hf", 0.024, 0.2636, 0.8034], ["O", 0.6677, 0.2013, 0.5048], ["Ti", 0.0009, 0.5483, 0.7614], ["O", 0.3867, 0.3389, 0.4781], ["O", 0.1342, 0.9458, 0.7519], ["O", 0.5741, 0.4108, 0.7399], ["O", 0.4238, 0.7378, 0.8257], ["O", 0.8649, 0.2883, 0.8201], ["O", 0.6404, 0.204, 0.5958], ["Ti", 0.1718, 0.5972, 0.5323], ["Ti", 0.1356, 0.115, 0.5296], ["O", 0.2699, 0.6757, 0.6485], ["O", 0.9714, 0.8585, 0.5918], ["O", 0.0716, 0.8767, 0.6741], ["Ti", 0.5618, 0.815, 0.8301], ["Ti", 0.296, 0.3545, 0.9313], ["O", 0.1112, 0.1284, 0.9787], ["O", 0.2506, 0.4775, 0.5539], ["O", 0.3746, 0.1165, 0.4912], ["Ti", 0.5277, 0.9654, 0.6656], ["O", 0.0166, 0.3835, 0.7578], ["O", 0.6779, 1.0, 0.6646], ["O", 0.3552, 0.8967, 0.4841], ["O", 0.2516, 0.065, 0.686], ["O", 0.3569, 0.3407, 0.8803], ["O", 0.1049, 0.1784, 0.7519], ["O", 0.4614, 0.6338, 0.5916], ["O", 0.0431, 0.5362, 0.9116], ["O", 0.9099, 0.3706, 0.9633], ["O", 0.301, 0.4422, 0.6326], ["Ti", 0.59, 0.2612, 0.716], ["Hf", 0.6248, 0.1033, 0.8082], ["Ti", 0.3696, 0.3809, 0.7442], ["O", 0.0932, 0.0833, 0.6282], ["Ti", 0.7562, 0.3522, 0.8488], ["O", 0.6701, 0.4798, 0.5829], ["O", 0.7676, 0.053, 0.8393], ["O", 0.3494, 0.3641, 0.9857], ["O", 0.5232, 0.2687, 0.938], ["Hf", 0.7348, 0.3493, 0.6188], ["O", 0.314, 0.2188, 0.6153], ["O", 0.0232, 0.7539, 0.9292], ["O", 0.8642, 0.1883, 0.6327], ["O", 0.5213, 0.0407, 0.9337], ["O", 0.5721, 0.7268, 0.4974], ["O", 0.2298, 0.3971, 0.7693], ["O", 0.3671, 0.9113, 0.888], ["Ti", 0.6177, 0.661, 0.925], ["Ti", 0.0816, 0.8167, 0.7785], ["O", 0.1435, 0.3173, 0.9259], ["O", 0.893, 0.7811, 0.8542], ["O", 0.9147, 0.9645, 0.8931], ["O", 0.6361, 0.2881, 0.8126], ["O", 0.2849, 0.2804, 0.7093], ["O", 0.2401, 0.7313, 0.8956], ["O", 0.0196, 0.1915, 0.5551], ["Ti", 0.8307, 0.1182, 0.8985], ["O", 0.4984, 0.203, 0.6752], ["Hf", 0.7809, 0.1189, 0.6837], ["O", 0.9088, 0.5761, 0.8031], ["O", 0.858, 0.8479, 0.97], ["O", 0.2493, 0.0285, 0.5567], ["Ti", 0.0137, 0.2156, 0.6229], ["O", 0.679, 0.723, 0.8191], ["O", 0.8434, 0.464, 0.8773], ["O", 0.4203, 0.8347, 0.5632], ["O", 0.9371, 0.8553, 0.7792], ["O", 0.8619, 0.4398, 0.6457], ["O", 0.382, 0.8863, 0.9759], ["O", 0.4694, 0.1355, 0.5594], ["O", 0.3205, 0.0704, 0.7724], ["O", 0.9748, 0.1943, 0.9023], ["O", 0.1952, 0.0465, 0.866], ["O", 0.774, 0.0795, 0.9456], ["Hf", 0.9832, 0.3848, 0.9019], ["O", 0.3669, 0.507, 0.7118], ["Ti", 0.9733, 0.5217, 0.6675], ["Ti", 0.3683, 0.1188, 0.7238], ["O", 0.188, 0.2227, 0.8238], ["Ti", 0.4804, 0.899, 0.927], ["O", 0.5502, 0.9887, 0.5139], ["O", 0.1397, 0.644, 0.9852], ["O", 0.7624, 0.0236, 0.556], ["O", 0.4427, 0.0368, 0.6269], ["Ti", 0.5224, 0.4813, 0.5832], ["Hf", 0.8933, 0.9239, 0.5452], ["O", 0.4896, 0.6155, 0.8959], ["Ti", 0.6365, 0.1087, 0.5458], ["Ti", 0.4622, 0.1663, 0.9054], ["O", 0.6758, 0.4958, 0.8288], ["O", 0.9189, 0.576, 0.7165], ["Ti", 0.3618, 0.6542, 0.8664], ["O", 0.1325, 0.8759, 0.829], ["O", 0.1725, 0.9591, 0.9349], ["O", 0.7137, 0.2808, 0.68], ["O", 0.4673, 0.0014, 0.7144], ["O", 0.3241, 0.6668, 0.5114], ["O", 0.9181, 0.0616, 0.7078], ["O", 0.5653, 0.7751, 0.9583], ["Hf", 0.2696, 0.0525, 0.6228], ["Ti", 0.4648, 0.6863, 0.5334], ["O", 0.6732, 0.1459, 0.7423], ["Hf", 0.799, 0.6283, 0.8448], ["O", 0.5772, 0.9459, 0.8009], ["Ti", 0.1329, 0.3118, 0.7203], ["Hf", 0.0799, 0.0245, 0.6982], ["O", 0.0565, 0.2561, 0.6761], ["O", 0.4807, 0.818, 0.6527]]}, "structure_after_r2scan": {"lattice_angstrom": [[11.81, 0.0, 0.0], [0.0, 11.81, 0.0], [0.0, 0.0, 32.395]], "sites_fractional": [["In", 0.021, 0.0115, 0.4483], ["In", 0.2599, 0.2389, 0.4427], ["In", 0.0028, 0.5045, 0.4613], ["In", 0.259, 0.7435, 0.4568], ["In", 0.4795, 0.9963, 0.4507], ["In", 0.77, 0.2628, 0.4602], ["In", 0.4802, 0.4777, 0.4623], ["In", 0.7198, 0.7515, 0.4644], ["P", 0.1236, 0.3807, 0.411], ["P", 0.3817, 0.1202, 0.3977], ["P", 0.1302, 0.8656, 0.4097], ["P", 0.3829, 0.6169, 0.4112], ["P", 0.6306, 0.3785, 0.4157], ["P", 0.8724, 0.1247, 0.4113], ["P", 0.6234, 0.8776, 0.411], ["P", 0.8617, 0.625, 0.4183], ["In", 0.0009, 0.2524, 0.3656], ["In", 0.2438, 0.9926, 0.3616], ["In", 0.9916, 0.7425, 0.3677], ["In", 0.2506, 0.5014, 0.3651], ["In", 0.5117, 0.2601, 0.3638], ["In", 0.749, 0.9993, 0.3647], ["In", 0.5012, 0.7481, 0.3654], ["In", 0.751, 0.5024, 0.3669], ["P", 0.125, 0.125, 0.319], ["P", 0.375, 0.375, 0.319], ["P", 0.125, 0.625, 0.319], ["P", 0.375, 0.875, 0.319], ["P", 0.625, 0.125, 0.319], ["P", 0.875, 0.375, 0.319], ["P", 0.625, 0.625, 0.319], ["P", 0.875, 0.875, 0.319], ["In", 0.0, 0.0, 0.2734], ["In", 0.25, 0.25, 0.2734], ["In", 0.0, 0.5, 0.2734], ["In", 0.25, 0.75, 0.2734], ["In", 0.5, 0.0, 0.2734], ["In", 0.75, 0.25, 0.2734], ["In", 0.5, 0.5, 0.2734], ["In", 0.75, 0.75, 0.2734], ["P", 0.125, 0.375, 0.2278], ["P", 0.375, 0.125, 0.2278], ["P", 0.125, 0.875, 0.2278], ["P", 0.375, 0.625, 0.2278], ["P", 0.625, 0.375, 0.2278], ["P", 0.875, 0.125, 0.2278], ["P", 0.625, 0.875, 0.2278], ["P", 0.875, 0.625, 0.2278], ["In", 0.0, 0.25, 0.1823], ["In", 0.25, 0.0, 0.1823], ["In", 0.0, 0.75, 0.1823], ["In", 0.25, 0.5, 0.1823], ["In", 0.5, 0.25, 0.1823], ["In", 0.75, 0.0, 0.1823], ["In", 0.5, 0.75, 0.1823], ["In", 0.75, 0.5, 0.1823], ["P", 0.125, 0.125, 0.1367], ["P", 0.375, 0.375, 0.1367], ["P", 0.125, 0.625, 0.1367], ["P", 0.375, 0.875, 0.1367], ["P", 0.625, 0.125, 0.1367], ["P", 0.875, 0.375, 0.1367], ["P", 0.625, 0.625, 0.1367], ["P", 0.875, 0.875, 0.1367], ["In", 0.0016, 0.0013, 0.0919], ["In", 0.2496, 0.25, 0.0891], ["In", 0.9941, 0.5059, 0.0904], ["In", 0.2429, 0.7538, 0.0914], ["In", 0.4931, 0.0106, 0.0916], ["In", 0.7489, 0.248, 0.0912], ["In", 0.5076, 0.495, 0.0904], ["In", 0.7505, 0.7467, 0.0901], ["P", 0.1197, 0.3805, 0.0465], ["P", 0.3703, 0.1234, 0.041], ["P", 0.1181, 0.8767, 0.0442], ["P", 0.3752, 0.6265, 0.0487], ["P", 0.6318, 0.37, 0.0419], ["P", 0.877, 0.1246, 0.0473], ["P", 0.6277, 0.8877, 0.0494], ["P", 0.8688, 0.6214, 0.0403], ["In", 0.9961, 0.2544, 0.0014], ["In", 0.2374, 0.9969, 0.9951], ["In", 0.9871, 0.7614, 0.997], ["In", 0.2434, 0.513, 0.0045], ["In", 0.4858, 0.266, 0.998], ["In", 0.7696, 0.9833, 0.0021], ["In", 0.4721, 0.7843, 0.0132], ["In", 0.7724, 0.4713, 0.9924], ["Ti", 0.1321, 0.6317, 0.9278], ["Hf", 0.1614, 0.048, 0.8024], ["O", 0.1369, 0.1348, 0.4717], ["O", 0.645, 0.5497, 0.9591], ["O", 0.4111, 0.3989, 0.8021], ["O", 0.2562, 0.5389, 0.8469], ["O", 0.1139, 0.4606, 0.6894], ["Ti", 0.8673, 0.8078, 0.9098], ["O", 0.0868, 0.3391, 0.5973], ["O", 0.1273, 0.6317, 0.4763], ["O", 0.0187, 0.6299, 0.6384], ["O", 0.5652, 0.8317, 0.8835], ["Ti", 0.2425, 0.3501, 0.5878], ["O", 0.7344, 0.2318, 0.8862], ["O", 0.3036, 0.171, 0.9283], ["Ti", 0.205, 0.8948, 0.8857], ["Hf", 0.8696, 0.9549, 0.8241], ["O", 0.505, 0.5154, 0.5243], ["O", 0.2491, 0.5171, 0.9359], ["Ti", 0.3724, 0.7555, 0.6165], ["Ti", 0.3962, 0.9591, 0.5311], ["Hf", 0.2461, 0.3759, 0.8309], ["O", 0.984, 0.0795, 0.8149], ["O", 0.0364, 0.4847, 0.5263], ["O", 0.4294, 0.335, 0.5679], ["Ti", 0.3851, 0.2333, 0.5229], ["Hf", 0.093, 0.7747, 0.6214], ["O", 0.7545, 0.6854, 0.9045], ["O", 0.5472, 0.3662, 0.6281], ["O", 0.4982, 0.1394, 0.8499], ["O", 0.1545, 0.6936, 0.5682], ["Hf", 0.1371, 0.1366, 0.9183], ["Ti", 0.971, 0.3412, 0.5398], ["Ti", 0.4801, 0.2228, 0.6128], ["O", 0.2326, 0.2426, 0.5364], ["O", 0.9128, 0.3405, 0.4852], ["O", 0.2551, 0.8658, 0.6183], ["O", 0.4659, 0.2036, 0.7543], ["Ti", 0.5631, 0.4099, 0.7939], ["O", 0.8489, 0.3349, 0.5679], ["Ti", 0.2526, 0.5257, 0.6708], ["O", 0.8374, 0.8116, 0.5036], ["O", 0.0216, 0.9864, 0.5126], ["O", 0.0619, 0.3793, 0.8457], ["O", 0.0893, 0.6614, 0.7644], ["Hf", 0.0129, 0.2583, 0.803], ["O", 0.663, 0.1943, 0.5037], ["Ti", 0.9887, 0.5426, 0.7614], ["O", 0.3869, 0.3313, 0.4769], ["O", 0.1174, 0.9411, 0.7511], ["O", 0.5493, 0.3991, 0.7376], ["O", 0.4062, 0.7246, 0.8262], ["O", 0.854, 0.2887, 0.8176], ["O", 0.6386, 0.1936, 0.595], ["Ti", 0.1725, 0.5881, 0.5313], ["Ti", 0.1354, 0.107, 0.528], ["O", 0.2668, 0.6656, 0.6472], ["O", 0.9705, 0.8458, 0.5899], ["O", 0.0678, 0.8688, 0.672], ["Ti", 0.5403, 0.8081, 0.8285], ["Ti", 0.2859, 0.3577, 0.9308], ["O", 0.1054, 0.1279, 0.979], ["O", 0.2504, 0.4681, 0.5528], ["O", 0.3718, 0.1074, 0.4906], ["Ti", 0.5237, 0.952, 0.6637], ["O", 0.0101, 0.3772, 0.7569], ["O", 0.6722, 0.9892, 0.6605], ["O", 0.3548, 0.8881, 0.4828], ["O", 0.246, 0.0535, 0.6848], ["O", 0.3461, 0.3354, 0.8801], ["O", 0.0951, 0.1725, 0.7524], ["O", 0.4592, 0.6232, 0.5904], ["O", 0.0274, 0.5362, 0.9113], ["O", 0.9004, 0.3698, 0.9629], ["O", 0.2975, 0.4311, 0.6327], ["Ti", 0.5832, 0.2534, 0.7117], ["Hf", 0.5796, 0.098, 0.7971], ["Ti", 0.3638, 0.3717, 0.7432], ["O", 0.09, 0.0725, 0.6255], ["Ti", 0.7442, 0.3425, 0.8475], ["O", 0.6697, 0.4717, 0.5812], ["O", 0.7328, 0.039, 0.8149], ["O", 0.3446, 0.3667, 0.9839], ["O", 0.5194, 0.2678, 0.9352], ["Hf", 0.7335, 0.3402, 0.6166], ["O", 0.3098, 0.208, 0.6136], ["O", 0.0049, 0.7563, 0.9264], ["O", 0.8624, 0.1827, 0.6313], ["O", 0.5162, 0.0401, 0.9299], ["O", 0.57, 0.7145, 0.4954], ["O", 0.2227, 0.3889, 0.7683], ["O", 0.3542, 0.9126, 0.8871], ["Ti", 0.603, 0.6579, 0.9252], ["Ti", 0.0685, 0.8117, 0.7786], ["O", 0.1347, 0.3182, 0.9262], ["O", 0.8728, 0.784, 0.8529], ["O", 0.8604, 0.9714, 0.8893], ["O", 0.6288, 0.281, 0.809], ["O", 0.2841, 0.2641, 0.7121], ["O", 0.2281, 0.7283, 0.8952], ["O", 0.0189, 0.1836, 0.5532], ["Ti", 0.826, 0.122, 0.9071], ["O", 0.4857, 0.1999, 0.6737], ["Hf", 0.7732, 0.1084, 0.6817], ["O", 0.8937, 0.5741, 0.8022], ["O", 0.8457, 0.855, 0.9679], ["O", 0.2481, 0.0198, 0.5555], ["Ti", 0.0116, 0.2061, 0.6211], ["O", 0.6626, 0.7198, 0.8169], ["O", 0.8286, 0.4559, 0.8765], ["O", 0.4173, 0.8228, 0.5615], ["O", 0.9247, 0.8505, 0.7793], ["O", 0.8611, 0.4294, 0.644], ["O", 0.3747, 0.8888, 0.9745], ["O", 0.4681, 0.1289, 0.5584], ["O", 0.3066, 0.0571, 0.7717], ["O", 0.9684, 0.1934, 0.9046], ["O", 0.1757, 0.0421, 0.8663], ["O", 0.776, 0.1049, 0.9566], ["Hf", 0.9719, 0.3847, 0.9013], ["O", 0.3521, 0.4986, 0.7124], ["Ti", 0.9687, 0.5134, 0.667], ["Ti", 0.3615, 0.1039, 0.7238], ["O", 0.1773, 0.2152, 0.8238], ["Ti", 0.4705, 0.8993, 0.9248], ["O", 0.5478, 0.9802, 0.5138], ["O", 0.1276, 0.648, 0.9837], ["O", 0.7624, 0.0163, 0.5541], ["O", 0.4408, 0.0294, 0.6259], ["Ti", 0.5212, 0.472, 0.5823], ["Hf", 0.8929, 0.9152, 0.5438], ["O", 0.4755, 0.6076, 0.8974], ["Ti", 0.6354, 0.1, 0.5447], ["Ti", 0.4528, 0.1676, 0.9026], ["O", 0.6635, 0.4896, 0.8269], ["O", 0.9105, 0.5671, 0.7154], ["Ti", 0.3465, 0.6442, 0.8675], ["O", 0.1326, 0.8696, 0.827], ["O", 0.1612, 0.9569, 0.935], ["O", 0.7085, 0.2731, 0.6772], ["O", 0.4641, 0.9909, 0.7127], ["O", 0.3244, 0.6552, 0.5096], ["O", 0.9109, 0.0519, 0.7054], ["O", 0.5556, 0.7755, 0.9572], ["Hf", 0.2662, 0.0421, 0.622], ["Ti", 0.4637, 0.6755, 0.5321], ["O", 0.6677, 0.1343, 0.7348], ["Hf", 0.7812, 0.6257, 0.8428], ["O", 0.53, 0.9374, 0.7998], ["Ti", 0.1267, 0.3015, 0.7204], ["Hf", 0.0727, 0.0164, 0.696], ["O", 0.0593, 0.2388, 0.6754], ["O", 0.4782, 0.8054, 0.6506]]}, "definitions": "The barrier for holes is the channel's valence edge less the insulator's, and that for electrons is the insulator's conduction edge less the channel's. By our own rule, the glass's valence edge passes over one filled level for every 20 anions, which in oxides usually puts it 0.2 to 0.7 eV under the highest, and with nitrogen can put it further. Its conduction edge passes over up to as many empty levels that are spread over fewer than ten atoms.", "run_times": ["r²SCAN and HSE06 on the channel's crystal in our DFT code (8 atoms): 28 s on 16 vCPUs (AMD EPYC).", "melt, quench and vibrations of the glass with PET-MAD, 6 runs (102 atoms): 1,561 to 2,541 s each on 4 vCPUs (AMD EPYC).", "r²SCAN relaxation of the glass in our DFT code, 6 runs (102 atoms): 176 to 588 s each on 16 vCPUs (AMD EPYC).", "levels of the glass in our DFT code, once with HSE06 and twice with dielectric-dependent PBE0, 6 runs (102 atoms): 340 to 670 s each on 16 vCPUs (AMD EPYC).", "melt and quench of the insulator on the channel with PET-MAD, 10 runs (241 atoms): 702 to 1,224 s each on 16 vCPUs (AMD EPYC, Intel Xeon).", "r²SCAN relaxation of the stack in our DFT code, 10 runs (241 atoms): 287 to 960 s each on 16 vCPUs (AMD EPYC, Intel Xeon)."]}